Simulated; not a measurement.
{"formula": "Sc2Se2S", "space_group": "C2/m", "property": "point defect", "of": {"defect": "Mg on Sc's site", "site": ["Sc", "2d", 0, 0.5, 0.5]}, "method": {"name": "r²SCAN supercell at one k-point, searched from several starting structures in PBEsol, corrected for its size, and set against HSE06's band edges", "program": "VASP 6.6.1, with our DFT code for the band edges and the permittivity, and pydefect 0.10.1 for the correction", "known_error": "Twenty-four acceptors' levels were 0.26 eV from measured ones on average, and mostly too deep; formation energies were 0.5 eV off for Schottky and Frenkel pairs, nearly all in halides, and a like calculation of neutral oxygen vacancies was 0.8 eV off."}, "notes": ["Only the nearest neighbours are listed, so longer bonds may be left out."], "values": {"host_band_gap_eV": 1.53, "stable_charges": [0, -1], "transition_levels": [{"charges": "0/-1", "above_valence_band_eV": 0.01, "below_conduction_band_eV": 1.52, "kind": "shallow acceptor"}], "formation_energy_with_fermi_level_at_valence_band_top_eV": {"+1": 1.82, "0": 1.06, "-1": 1.07}, "formation_energy_with_fermi_level_in_mid_gap_eV": 0.31, "growth_for_these_energies": {"favours_the_defect": "most", "chemical_potentials_from_elements_at_0_K_eV": {"Mg": -3.07, "Sc": -4.92}, "in_equilibrium_with": ["the phases into which the crystal would decompose, in its place", "elemental Se", "solid Sc₂S₃ from the Materials Project", "solid Sc₂Se₃ from the Materials Project", "solid MgSc₂S₄ from the Materials Project"]}}, "structure": {"cell": {"a": 6.524, "b": 11.458, "c": 6.487, "beta": 107.19}, "sites": [["Sc", "2a", 0, 0, 0], ["Sc", "2d", 0, 0.5, 0.5], ["Sc", "4g", 0, 0.3376, 0], ["Se", "8j", 0.2422, 0.164, 0.252], ["S", "4i", 0.2746, 0, 0.7685]], "relaxed_in": "r²SCAN", "starting_structure": "a calculated one, made by putting other elements into a structure from the Materials Project or the Crystallography Open Database and relaxing it with the learned potential PET-OMat"}, "ground_state": {"method": "r²SCAN", "program": "our DFT code", "energy_above_hull_meV_per_atom": 8, "magnetic_order": "none"}, "notes_on_the_results": {"notes": ["Charges from +1 to −1 were calculated, in a supercell of 50 atoms whose images lie 10.5 Å apart. There, at one mean-value k-point, away from Γ, VASP relaxed eleven defect structures with PBEsol, and then, with r²SCAN, the best at each charge that the defect held. A relaxation stops, often at its first step in the second functional, once it is predicted to gain under 4 meV more in the first or 8 meV in the second, and that gain is counted. One that runs out of steps may have up to 50 meV left. The size correction (after Kumagai and Oba) uses a static permittivity of 21 to 25 by axis. Of three sites it is on the one that is lowest at a charge of −1, by 0.16 and 0.17 eV in PBEsol. Its other charges were started only there, and on another site its levels may differ.", "Aligned by the mean electrostatic potential, HSE06's valence-band top lies 0.23 eV below r²SCAN's, and its conduction-band bottom 0.28 eV above r²SCAN's, whose gap is 1.02 eV with the supercell's settings. Unless it is said below, a deep level stays put while those edges move, so its depth changes by that edge's shift.", "The level (0/−1) is shallow: no deeper state of its hole was found by a search that began in PBEsol, and a hydrogen-like model with a calculated band mass of 0.46 free-electron masses binds it by roughly 0.012 eV. No positive state was found to be stable in the gap (though the crossing (+1/−1) lies only 0.37 eV inside the valence band).", "At a charge of −1, it has 2 S at 2.61 Å and 4 Se at 2.73 Å, where Sc had 2 S at 2.59 Å and 4 Se at 2.71 Å.", "At a charge of +1 it or the atoms near it can rearrange, but the best such structure that was found misses being stable by 0.76 eV where it comes nearest: it has 2 S at 2.49 to 2.83 Å and 4 Se at 2.71 to 2.76 Å, where Sc had 2 S at 2.59 Å and 4 Se at 2.71 Å, and two S have formed a bond of 2.16 Å.", "These energies put the crystal 8 meV per atom above its competing phases of other formulas, which is within the functional's error, so it is taken as level with them, which narrows the chemical potentials' range or fixes them.", "With the Fermi level less than 0.46 eV below the conduction-band bottom its energy is below zero, so it would form until it had pushed the Fermi level back.", "The remaining notes are on the crystal's structure and ground state.", "At its size, the gap in r²SCAN is typically 20 to 40% too narrow, by our tests, and can be under half the real one."]}, "run_times": {"this_property": ["Our DFT code, r²SCAN single point (10 atoms, 36 k-points): 5 s on 4 vCPUs (AMD EPYC 9R45).", "Our DFT code, HSE06 single point with band energies (10 atoms, 80 k-points, bands at 2 k-points): 2.6 min on 16 vCPUs (Intel Xeon).", "Our DFT code, r²SCAN single point with band energies (10 atoms, 100 k-points, bands at 4 k-points): 13 s on 4 vCPUs (Intel Xeon 6975P-C).", "Our DFT code, r²SCAN DFPT Γ-point phonons, permittivity and Born charges with their ground state (10 atoms, 80 k-points, further k-points of its own for the field's response): 3.5 min on 4 vCPUs (Intel Xeon Gold 6455B).", "pydefect, finite-size charge corrections, 11 runs: 4 s each on 4 vCPUs (AMD EPYC), summing to 44 s.", "Its runs, timed or not, include those on the perfect crystal, and any on an element, but not those behind its hull of competing phases."]}}